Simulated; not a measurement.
{"formula": "FeSn3(PO4)6", "space_group": "R3", "property": "relaxed structure and formation energy", "method": {"name": "r²SCAN+U (U = 2.5 eV on Fe)", "program": "dft", "known_error": "On oxides and halides with a U in our tests, it missed measured formation enthalpies by 0.03 eV per atom and volumes by 1% on average. Its competing phases and elements may have used any of our builds. Put on one zero, their energies agreed within 0.13 meV per atom in nine of ten, but about one magnetic run in fifty ended in another state."}, "notes": ["The values with spin–orbit coupling rest on a further run, with no atom moved and the spins started along c. All the others leave it out.", "The hull is built from a list of measured and predicted phases of these elements, in the same method. Most of those were relaxed by a learned potential and then loosely by DFT, which in a few left the potential's cell as it was.", "The energies of the metals with a U, and of O₂, F₂ and Cl₂, each have a shift that is fitted to measured formation enthalpies.", "A label such as Sn1 counts that element's sites, in the structure's order.", "The formation energy is relative to Fe's fitted energy, grey Sn, black P (measured enthalpies usually start from red P or else from white P, which lies higher) and O₂'s fitted energy.", "In our tests on oxides, the gap in r²SCAN with a U missed measured ones by 0.5 eV on average, and was about as often too wide as too narrow.", "r²SCAN+U can choose the wrong magnetic order, or give one to a crystal that really has none."], "caution": "Some of these results are doubtful; see the notes after them.", "values": {"formation_energy_eV_per_atom": -2.094, "energy_above_hull_meV_per_atom": 102, "band_gap_eV": 0.27, "gap_is_direct": false, "least_direct_gap_eV": 0.3, "density_g_per_cm3": 3.45, "volume_Å3_per_atom": 13.9, "magnetic_order": "ferromagnetic", "kind_of_order_is_decided_in_this_method": true, "net_moment_μB_per_formula_unit": 8.0, "formation_energy_with_spin_orbit_eV_per_atom": -2.092, "band_gap_with_spin_orbit_eV": 0.27, "dimensions_of_bonding": 3, "is_polar": true, "nearest_neighbours_Å": {"P–O": 1.51, "Fe–O": 1.97, "Sn–O": 2.02}, "neighbours": {"Fe": "6 O (3 at 1.97 and 3 at 1.99 Å) [FeO₆ octahedron, angles 81 to 95°]", "Sn1, Sn2 and Sn3": "6 O at 2.02 to 2.03 Å [SnO₆ octahedron, angles 86 to 95°]", "P1 and P2": "4 O at 1.51 to 1.54 Å", "O1, O3, O4, O5, O6 and O7": "1 P at 1.51 to 1.53 Å and 1 Sn at 2.02 to 2.03 Å (P–O–Sn 139 to 158°)", "O2 and O8": "1 P at 1.54 Å and 1 Fe at 1.97 to 1.99 Å (P–O–Fe 145 to 152°)"}, "lowest_mixture_of_other_formulas": [{"formula": "SnP2O7", "space_group": "P-1", "share_of_atoms": 0.735, "formation_energy_eV_per_atom": -2.341, "structure_is_from": "the Materials Project"}, {"formula": "FePO4", "space_group": "P-1", "share_of_atoms": 0.176, "formation_energy_eV_per_atom": -2.197, "structure_is_from": "the Materials Project"}, {"formula": "SnO2", "space_group": "P4_2/mnm", "share_of_atoms": 0.044, "formation_energy_eV_per_atom": -1.968, "structure_is_from": "the Materials Project"}, {"formula": "O2", "share_of_atoms": 0.044}], "energy_above_that_mixture_meV_per_atom": 102}, "structure": {"cell": {"a": 8.572, "c": 22.273}, "sites": [["Fe", "3a", 0, 0, -0.0005], ["Sn", "3a", 0, 0, 0.2149], ["Sn", "3a", 0, 0, 0.4967], ["Sn", "3a", 0, 0, 0.71], ["P", "9b", -0.0009, 0.2896, 0.1058], ["P", "9b", -0.0013, 0.7118, 0.6062], ["O", "9b", -0.0278, 0.7959, 0.2673], ["O", "9b", 0.0421, 0.2084, 0.0506], ["O", "9b", 0.0774, 0.2181, 0.7635], ["O", "9b", 0.0076, 0.8083, 0.5479], ["O", "9b", 0.1788, 0.7326, 0.3257], ["O", "9b", 0.1376, 0.4745, 0.8295], ["O", "9b", 0.1356, 0.4896, 0.1085], ["O", "9b", 0.1901, 0.7478, 0.6201]], "relaxed_in": "r²SCAN+U (U = 2.5 eV on Fe)", "before_relaxation": {"source": "a calculated one from the Materials Project", "space_group": "R3", "cell": {"a": 8.803, "c": 22.438}, "sites": [["Fe", "3a", 0, 0, 0], ["Sn", "3a", 0, 0, 0.2126], ["Sn", "3a", 0, 0, 0.4998], ["Sn", "3a", 0, 0, 0.7113], ["P", "9b", 0.0033, 0.2883, 0.1053], ["P", "9b", 0.0056, 0.7126, 0.6054], ["O", "9b", 0.014, 0.8216, 0.2673], ["O", "9b", 0.0276, 0.1995, 0.05], ["O", "9b", 0.0291, 0.1995, 0.7654], ["O", "9b", 0.0361, 0.8249, 0.5494], ["O", "9b", 0.1525, 0.6925, 0.3285], ["O", "9b", 0.1542, 0.4625, 0.8286], ["O", "9b", 0.1689, 0.4705, 0.11], ["O", "9b", 0.1699, 0.6957, 0.6135]]}}, "notes_on_the_results": {"notes": ["DFT reaches this structure both by itself and after a learned potential has taken the relaxation's first steps. No distortion of lower symmetry was looked for, except any that an order of spins or orbitals brings, so the crystal may be unstable against one.", "The crystal's relaxation moved far from the starting structure.", "Through its 6 O, Fe shares corners with 6 P. Through its 6 O, each Sn shares corners with 6 P. Through its 4 O, each P shares corners with 1 Fe and 3 Sn.", "The FePO₄ in the mixture lies 17 meV per atom below a measured form, which is in space group P3_121 (COD 1518115).", "No other structure of this formula was found to lie lower.", "Occupations of the d shells' natural orbitals, out of 1 for each spin, with U = 2.5 eV on Fe: Fe, majority 0.99 × 5 and minority 0.20 × 2, 0.11, 0.10 × 2.", "The electrons with a U may settle in several states, and this is the lowest that a search found in this cell.", "The band gap is indirect, from a point near k = (0.42, −0.25, 1.47) to Γ. Both edges of the gap belong to the minority spin. The least direct gap within one spin lies at a point near k = (0, 0, 0.2). Here k is in the reciprocal axes of the conventional cell.", "Spin–orbit coupling changes the gap by at most a third, and on average narrows the direct gaps by under a third of the least one, so the bands are taken not to be inverted by it."]}, "run_times": {"relaxation_and_ground_state": ["The learned potential PET-OMat, first guess at the structure, which DFT may not use (34 atoms): 24 s on 4 vCPUs (AMD EPYC).", "r²SCAN+U single point, 17 runs: from 9 s (34 atoms, 50 k-points, light settings) to 6.0 min (136 atoms, 32 k-points, spin-polarised) on 16 vCPUs (AMD EPYC), summing to 14 min.", "r²SCAN+U single point, 2 runs (34 atoms, 16 k-points, spin-polarised, light settings): 22 to 23 s each on 4 vCPUs (AMD EPYC).", "r²SCAN+U search for the lowest filling of the orbitals, 3 runs (34 atoms, 9 k-points, spin-polarised, light settings): 34 to 47 s each on 4 vCPUs (AMD EPYC), summing to 2.0 min.", "r²SCAN+U relaxation, 2 runs (34 atoms, spin-polarised): 37 s (3×3×3 k-mesh, 9 steps) and 56 s (98 k-points, 8 steps) on 16 vCPUs (AMD EPYC).", "r²SCAN+U single point with band energies, 3 runs (34 atoms, spin-polarised): from 22 s (3×3×3 k-mesh, bands at 17 k-points) to 78 s (128 k-points, bands at 69 k-points) on 16 vCPUs (AMD EPYC), summing to 2.2 min.", "r²SCAN+U+SOC single point with band energies, 2 runs (34 atoms, 3×3×3 k-mesh): 44 s (with a search for the band edges over many further k-points) and 53 s (bands at 17 k-points) on 16 vCPUs (AMD EPYC).", "Together these used 5.5 vCPU-hours."]}}